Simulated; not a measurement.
{"material": "amorphous Ba₂Sc₂O₅ on GaN", "family": "amorphous insulators on GaN and silicon carbide", "design": {"channel": "GaN", "host": "Ba", "guest": "Sc", "share": 0.5, "nitrogen": 0}, "what": "one periodic stack of amorphous Ba₂Sc₂O₅ and GaN(0001), with two interfaces", "formula": "Ba22Ga120Sc22H18N120O64", "method": "Quenched from the melt with the learned potential PET-MAD, and partly relaxed in r²SCAN with the channel's inner planes held. The barriers use this stack's line-up, HSE06 edges for the channel, and dielectric-dependent PBE0 edges for the vibrating glass. The channel is two mirrored halves, whose backs are capped with hydrogen and face each other across a gap.", "check_against_measurements": {"summary": "Barriers for holes were compared with 18 photoemission values from three groups, mostly of simple oxides on GaN. A change of insulator within one group's values was 0.63 eV off, against 1.03 eV for predicting no change, but among the metal oxides alone it was hardly better than predicting no change. Barriers for electrons failed the same check (1.6 eV off, no better than no change), and oxynitrides, the interface's own dipole and the other properties are unchecked.", "properties": {"barrier for holes": {"bar": "missed, with an error in a change of 0.63 eV, where 0.5 was allowed and predicting no change gives 1.03", "least_change_taken_as_resolved": "0.65 eV"}}, "failed": {"barrier for electrons": "an error in a change of 1.63 eV, against a bar of 0.50 and 1.60 for predicting no change"}}, "known_limit": "Against 12 measured cases on GaN and SiC, ten of this method's conduction edges were within about 0.8 eV, as often high as low. MgO's was about 3 eV too low, and that of an oxide of Al and Ti 1.5 eV too high. So a change in the barrier for electrons between insulators was no better than predicting none.", "caveats": ["By our own rule, a cell is partly crystallised if its cations' strongest Bragg peak is over half a perfect crystal's. Glassy ones have 0.15 to 0.4 of it, and some lie between.", "The hybrid's gaps of these glasses can miss those of real films by about 2 eV either way. Silica's is 9.9 eV against a measured 8.9 (Afanas'ev and Stesmans, 2000), and MgO's barriers on GaN are 2.3 eV for holes and 0.1 for electrons, against a measured 1.2 and 2.8 (Supardan and colleagues, 2019)."], "quench_ps": 13.8, "partly_crystallised": false, "strongest_bragg_peak_of_the_cations": 0.235, "barriers_ev": {"electrons": 1.665, "holes": -0.082}, "r2scan_gap_at_one_k_point_ev": 1.562, "largest_force_left_ev_angstrom": 0.202, "structure_from_learned_potential": {"lattice_angstrom": [[9.567, 5.524, 0.0], [-9.567, 5.524, 0.0], [0.0, 0.0, 50.555]], "sites_fractional": [["Ga", 0.0028, 0.5033, 0.5576], ["Ga", 0.1646, 0.8332, 0.5564], ["Ga", 0.9977, 0.0045, 0.5562], ["Ga", 0.1661, 0.3354, 0.5458], ["Ga", 0.3404, 0.6683, 0.5574], ["Ga", 0.3344, 0.1698, 0.5548], ["Ga", 0.4997, 0.4968, 0.5582], ["Ga", 0.6669, 0.8372, 0.5537], ["Ga", 0.4994, 0.0003, 0.5571], ["Ga", 0.6627, 0.3328, 0.557], ["Ga", 0.8311, 0.6661, 0.5476], ["Ga", 0.8288, 0.1696, 0.5522], ["N", 0.1699, 0.6675, 0.5442], ["N", 0.3308, 0.9998, 0.543], ["N", 0.1651, 0.1663, 0.5417], ["N", 0.3372, 0.5008, 0.5424], ["N", 0.4994, 0.8352, 0.5424], ["N", 0.5007, 0.336, 0.5427], ["N", 0.6625, 0.665, 0.5424], ["N", 0.834, 0.0034, 0.5414], ["N", 0.6603, 0.1681, 0.542], ["N", 0.8344, 0.4993, 0.5428], ["N", 0.9986, 0.8368, 0.5429], ["N", 0.9996, 0.3381, 0.5415], ["Ga", 0.1676, 0.6668, 0.5048], ["Ga", 0.3338, 0.9998, 0.5043], ["Ga", 0.1668, 0.1642, 0.5026], ["Ga", 0.3371, 0.5034, 0.5031], ["Ga", 0.4994, 0.8344, 0.504], ["Ga", 0.5006, 0.3341, 0.5042], ["Ga", 0.664, 0.6662, 0.503], ["Ga", 0.8336, 0.0002, 0.5032], ["Ga", 0.6639, 0.1662, 0.5037], ["Ga", 0.8332, 0.4972, 0.5034], ["Ga", 0.0023, 0.8357, 0.5032], ["Ga", 0.9978, 0.3342, 0.5024], ["N", 0.0, 0.5, 0.491], ["N", 0.1667, 0.8333, 0.491], ["N", 0.0, 0.0, 0.491], ["N", 0.1667, 0.3333, 0.491], ["N", 0.3333, 0.6667, 0.491], ["N", 0.3333, 0.1667, 0.491], ["N", 0.5, 0.5, 0.491], ["N", 0.6667, 0.8333, 0.491], ["N", 0.5, 0.0, 0.491], ["N", 0.6667, 0.3333, 0.491], ["N", 0.8333, 0.6667, 0.491], ["N", 0.8333, 0.1667, 0.491], ["Ga", 0.0, 0.5, 0.4522], ["Ga", 0.1667, 0.8333, 0.4522], ["Ga", 0.0, 0.0, 0.4522], ["Ga", 0.1667, 0.3333, 0.4522], ["Ga", 0.3333, 0.6667, 0.4522], ["Ga", 0.3333, 0.1667, 0.4522], ["Ga", 0.5, 0.5, 0.4522], ["Ga", 0.6667, 0.8333, 0.4522], ["Ga", 0.5, 0.0, 0.4522], ["Ga", 0.6667, 0.3333, 0.4522], ["Ga", 0.8333, 0.6667, 0.4522], ["Ga", 0.8333, 0.1667, 0.4522], ["N", 0.1667, 0.6667, 0.4396], ["N", 0.3333, 1.0, 0.4396], ["N", 0.1667, 0.1667, 0.4396], ["N", 0.3333, 0.5, 0.4396], ["N", 0.5, 0.8333, 0.4396], ["N", 0.5, 0.3333, 0.4396], ["N", 0.6667, 0.6667, 0.4396], ["N", 0.8333, 1.0, 0.4396], ["N", 0.6667, 0.1667, 0.4396], ["N", 0.8333, 0.5, 0.4396], ["N", 0.0, 0.8333, 0.4396], ["N", 1.0, 0.3333, 0.4396], ["Ga", 0.1667, 0.6667, 0.4009], ["Ga", 0.3333, 1.0, 0.4009], ["Ga", 0.1667, 0.1667, 0.4009], ["Ga", 0.3333, 0.5, 0.4009], ["Ga", 0.5, 0.8333, 0.4009], ["Ga", 0.5, 0.3333, 0.4009], ["Ga", 0.6667, 0.6667, 0.4009], ["Ga", 0.8333, 1.0, 0.4009], ["Ga", 0.6667, 0.1667, 0.4009], ["Ga", 0.8333, 0.5, 0.4009], ["Ga", 0.0, 0.8333, 0.4009], ["Ga", 1.0, 0.3333, 0.4009], ["N", 0.0, 0.5, 0.3882], ["N", 0.1667, 0.8333, 0.3882], ["N", 0.0, 0.0, 0.3882], ["N", 0.1667, 0.3333, 0.3882], ["N", 0.3333, 0.6667, 0.3882], ["N", 0.3333, 0.1667, 0.3882], ["N", 0.5, 0.5, 0.3882], ["N", 0.6667, 0.8333, 0.3882], ["N", 0.5, 0.0, 0.3882], ["N", 0.6667, 0.3333, 0.3882], ["N", 0.8333, 0.6667, 0.3882], ["N", 0.8333, 0.1667, 0.3882], ["Ga", 0.0, 0.5, 0.3495], ["Ga", 0.1667, 0.8333, 0.3495], ["Ga", 0.0, 0.0, 0.3495], ["Ga", 0.1667, 0.3333, 0.3495], ["Ga", 0.3333, 0.6667, 0.3495], ["Ga", 0.3333, 0.1667, 0.3495], ["Ga", 0.5, 0.5, 0.3495], ["Ga", 0.6667, 0.8333, 0.3495], ["Ga", 0.5, 0.0, 0.3495], ["Ga", 0.6667, 0.3333, 0.3495], ["Ga", 0.8333, 0.6667, 0.3495], ["Ga", 0.8333, 0.1667, 0.3495], ["N", 0.1667, 0.6667, 0.3368], ["N", 0.3333, 1.0, 0.3368], ["N", 0.1667, 0.1667, 0.3368], ["N", 0.3333, 0.5, 0.3368], ["N", 0.5, 0.8333, 0.3368], ["N", 0.5, 0.3333, 0.3368], ["N", 0.6667, 0.6667, 0.3368], ["N", 0.8333, 1.0, 0.3368], ["N", 0.6667, 0.1667, 0.3368], ["N", 0.8333, 0.5, 0.3368], ["N", 0.0, 0.8333, 0.3368], ["N", 1.0, 0.3333, 0.3368], ["H", 0.3333, 1.0, 0.3167], ["H", 0.1667, 0.1667, 0.3167], ["H", 0.3333, 0.5, 0.3167], ["H", 0.5, 0.8333, 0.3167], ["H", 0.6667, 0.6667, 0.3167], ["H", 0.6667, 0.1667, 0.3167], ["H", 0.8333, 0.5, 0.3167], ["H", 0.0, 0.8333, 0.3167], ["H", 1.0, 0.3333, 0.3167], ["Ga", 0.0036, 0.5011, 0.9998], ["Ga", 0.1723, 0.8363, 0.0087], ["Ga", 0.0027, 0.0029, 0.0086], ["Ga", 0.1699, 0.3324, 0.9996], ["Ga", 0.3379, 0.6655, 0.9988], ["Ga", 0.3271, 0.1552, 0.997], ["Ga", 0.5046, 0.4992, 0.9995], ["Ga", 0.6681, 0.8303, 0.9997], ["Ga", 0.5086, 0.0023, 0.9985], ["Ga", 0.6696, 0.3364, 0.9988], ["Ga", 0.8415, 0.6721, 0.0009], ["Ga", 0.8354, 0.1722, 0.9977], ["N", 0.171, 0.6672, 0.0126], ["N", 0.3416, 0.0006, 0.0132], ["N", 0.1708, 0.1679, 0.0135], ["N", 0.3367, 0.4993, 0.0123], ["N", 0.502, 0.8326, 0.0123], ["N", 0.4957, 0.3259, 0.011], ["N", 0.6718, 0.6677, 0.0132], ["N", 0.8341, 0.0025, 0.0119], ["N", 0.6703, 0.17, 0.0122], ["N", 0.8385, 0.5031, 0.0129], ["N", 0.0057, 0.8374, 0.015], ["N", 0.0027, 0.333, 0.0123], ["Ga", 0.1673, 0.6638, 0.0522], ["Ga", 0.3378, 0.0036, 0.0521], ["Ga", 0.1704, 0.1699, 0.0523], ["Ga", 0.3344, 0.5001, 0.051], ["Ga", 0.4997, 0.8333, 0.0509], ["Ga", 0.4999, 0.3325, 0.0503], ["Ga", 0.6666, 0.6665, 0.0514], ["Ga", 0.8304, 0.0006, 0.0519], ["Ga", 0.6673, 0.1677, 0.0508], ["Ga", 0.8335, 0.4995, 0.0513], ["Ga", 0.9986, 0.8317, 0.0539], ["Ga", 0.9999, 0.3325, 0.0509], ["N", 0.0, 0.5, 0.064], ["N", 0.1667, 0.8333, 0.064], ["N", 0.0, 0.0, 0.064], ["N", 0.1667, 0.3333, 0.064], ["N", 0.3333, 0.6667, 0.064], ["N", 0.3333, 0.1667, 0.064], ["N", 0.5, 0.5, 0.064], ["N", 0.6667, 0.8333, 0.064], ["N", 0.5, 0.0, 0.064], ["N", 0.6667, 0.3333, 0.064], ["N", 0.8333, 0.6667, 0.064], ["N", 0.8333, 0.1667, 0.064], ["Ga", 0.0, 0.5, 0.1027], ["Ga", 0.1667, 0.8333, 0.1027], ["Ga", 0.0, 0.0, 0.1027], ["Ga", 0.1667, 0.3333, 0.1027], ["Ga", 0.3333, 0.6667, 0.1027], ["Ga", 0.3333, 0.1667, 0.1027], ["Ga", 0.5, 0.5, 0.1027], ["Ga", 0.6667, 0.8333, 0.1027], ["Ga", 0.5, 0.0, 0.1027], ["Ga", 0.6667, 0.3333, 0.1027], ["Ga", 0.8333, 0.6667, 0.1027], ["Ga", 0.8333, 0.1667, 0.1027], ["N", 0.1667, 0.6667, 0.1154], ["N", 0.3333, 1.0, 0.1154], ["N", 0.1667, 0.1667, 0.1154], ["N", 0.3333, 0.5, 0.1154], ["N", 0.5, 0.8333, 0.1154], ["N", 0.5, 0.3333, 0.1154], ["N", 0.6667, 0.6667, 0.1154], ["N", 0.8333, 1.0, 0.1154], ["N", 0.6667, 0.1667, 0.1154], ["N", 0.8333, 0.5, 0.1154], ["N", 0.0, 0.8333, 0.1154], ["N", 1.0, 0.3333, 0.1154], ["Ga", 0.1667, 0.6667, 0.1541], ["Ga", 0.3333, 1.0, 0.1541], ["Ga", 0.1667, 0.1667, 0.1541], ["Ga", 0.3333, 0.5, 0.1541], ["Ga", 0.5, 0.8333, 0.1541], ["Ga", 0.5, 0.3333, 0.1541], ["Ga", 0.6667, 0.6667, 0.1541], ["Ga", 0.8333, 1.0, 0.1541], ["Ga", 0.6667, 0.1667, 0.1541], ["Ga", 0.8333, 0.5, 0.1541], ["Ga", 0.0, 0.8333, 0.1541], ["Ga", 1.0, 0.3333, 0.1541], ["N", 0.0, 0.5, 0.1668], ["N", 0.1667, 0.8333, 0.1668], ["N", 0.0, 0.0, 0.1668], ["N", 0.1667, 0.3333, 0.1668], ["N", 0.3333, 0.6667, 0.1668], ["N", 0.3333, 0.1667, 0.1668], ["N", 0.5, 0.5, 0.1668], ["N", 0.6667, 0.8333, 0.1668], ["N", 0.5, 0.0, 0.1668], ["N", 0.6667, 0.3333, 0.1668], ["N", 0.8333, 0.6667, 0.1668], ["N", 0.8333, 0.1667, 0.1668], ["Ga", 0.0, 0.5, 0.2055], ["Ga", 0.1667, 0.8333, 0.2055], ["Ga", 0.0, 0.0, 0.2055], ["Ga", 0.1667, 0.3333, 0.2055], ["Ga", 0.3333, 0.6667, 0.2055], ["Ga", 0.3333, 0.1667, 0.2055], ["Ga", 0.5, 0.5, 0.2055], ["Ga", 0.6667, 0.8333, 0.2055], ["Ga", 0.5, 0.0, 0.2055], ["Ga", 0.6667, 0.3333, 0.2055], ["Ga", 0.8333, 0.6667, 0.2055], ["Ga", 0.8333, 0.1667, 0.2055], ["N", 0.1667, 0.6667, 0.2182], ["N", 0.3333, 1.0, 0.2182], ["N", 0.1667, 0.1667, 0.2182], ["N", 0.3333, 0.5, 0.2182], ["N", 0.5, 0.8333, 0.2182], ["N", 0.5, 0.3333, 0.2182], ["N", 0.6667, 0.6667, 0.2182], ["N", 0.8333, 1.0, 0.2182], ["N", 0.6667, 0.1667, 0.2182], ["N", 0.8333, 0.5, 0.2182], ["N", 0.0, 0.8333, 0.2182], ["N", 1.0, 0.3333, 0.2182], ["H", 0.3333, 1.0, 0.2383], ["H", 0.1667, 0.1667, 0.2383], ["H", 0.3333, 0.5, 0.2383], ["H", 0.5, 0.8333, 0.2383], ["H", 0.6667, 0.6667, 0.2383], ["H", 0.6667, 0.1667, 0.2383], ["H", 0.8333, 0.5, 0.2383], ["H", 0.0, 0.8333, 0.2383], ["H", 1.0, 0.3333, 0.2383], ["Sc", 0.1046, 0.2703, 0.725], ["Sc", 0.5029, 0.6642, 0.9408], ["O", 0.8503, 0.7587, 0.8769], ["Sc", 0.8291, 0.3384, 0.6119], ["O", 0.0631, 0.4892, 0.837], ["O", 0.8665, 0.8373, 0.6785], ["O", 0.4714, 0.7179, 0.6475], ["O", 0.3522, 0.5004, 0.919], ["O", 0.4209, 0.3244, 0.6482], ["O", 0.8083, 0.0185, 0.9109], ["Sc", 0.7308, 0.8255, 0.895], ["Ba", 0.7236, 0.5086, 0.6936], ["O", 0.8641, 0.4211, 0.7909], ["O", 0.7597, 0.907, 0.6381], ["Sc", 0.6622, 0.3903, 0.7794], ["O", 0.3487, 0.8012, 0.8356], ["Ba", 0.3249, 0.4855, 0.6767], ["Ba", 0.568, 0.9952, 0.6464], ["O", 0.3259, 0.1759, 0.5908], ["O", 0.1096, 0.4726, 0.6544], ["O", 0.1517, 0.8401, 0.5926], ["O", 0.5129, 0.5006, 0.5945], ["Ba", 0.8118, 0.8126, 0.8267], ["O", 0.2308, 0.194, 0.7262], ["Sc", 0.8314, 0.0327, 0.6075], ["Sc", 0.5933, 0.4224, 0.6254], ["O", 0.7347, 0.4587, 0.7433], ["O", 0.5637, 0.0418, 0.8611], ["O", 0.589, 0.7596, 0.8671], ["Ba", 0.451, 0.5824, 0.7474], ["O", 0.3127, 0.959, 0.6439], ["O", 0.6997, 0.3749, 0.9632], ["Ba", 0.7413, 0.1366, 0.7243], ["O", 0.8511, 0.3689, 0.7012], ["O", 0.0735, 0.0808, 0.6483], ["Sc", 0.3218, 0.0094, 0.6065], ["O", 0.852, 0.1872, 0.6393], ["O", 0.8185, 0.4991, 0.9184], ["Ba", 0.3093, 0.1533, 0.7758], ["O", 0.2638, 0.1332, 0.8274], ["Ba", 0.8152, 0.1924, 0.8725], ["O", 0.8918, 0.0992, 0.8353], ["Sc", 0.4855, 0.5273, 0.8078], ["O", 0.5156, 0.0045, 0.9623], ["Sc", 0.437, 0.8394, 0.8758], ["Sc", 0.7306, 0.5661, 0.9466], ["Ba", 0.0667, 0.5801, 0.8852], ["O", 0.9838, 0.2082, 0.6917], ["O", 0.5472, 0.1821, 0.7874], ["Sc", 0.866, 0.3697, 0.9427], ["O", 0.5374, 0.5224, 0.9638], ["O", 0.5588, 0.6183, 0.6998], ["Ba", 0.2135, 0.675, 0.6239], ["O", 0.2896, 0.5125, 0.7974], ["O", 0.3295, 0.6488, 0.9622], ["Ba", 0.1819, 0.9039, 0.8506], ["O", 0.6654, 0.619, 0.6387], ["O", 0.8065, 0.4467, 0.8613], ["O", 0.82, 0.1823, 0.5879], ["O", 0.217, 0.4746, 0.7238], ["Ba", 0.5719, 0.9618, 0.8126], ["Ba", 0.0298, 0.0699, 0.9379], ["Ba", 0.0133, 0.2991, 0.8001], ["O", 0.6899, 0.9578, 0.687], ["Sc", 0.897, 0.0329, 0.6688], ["O", 0.0128, 0.3765, 0.9171], ["O", 0.9901, 0.7309, 0.8222], ["O", 0.2784, 0.8461, 0.8936], ["Sc", 0.5527, 0.6864, 0.6138], ["O", 0.6663, 0.8383, 0.9635], ["Ba", 0.2042, 0.2784, 0.6158], ["O", 0.8241, 0.1759, 0.961], ["Ba", 0.281, 0.8651, 0.9412], ["O", 0.5871, 0.7281, 0.7991], ["Ba", 0.9421, 0.8153, 0.6301], ["O", 0.6602, 0.6531, 0.918], ["O", 0.9958, 0.0304, 0.5921], ["Ba", 0.5239, 0.2637, 0.8435], ["O", 0.4763, 0.4072, 0.7768], ["Sc", 0.182, 0.4613, 0.9417], ["O", 0.1715, 0.312, 0.9637], ["O", 0.8828, 0.714, 0.966], ["Ba", 0.1583, 0.2276, 0.8587], ["Ba", 0.9821, 0.4995, 0.7449], ["O", 0.5283, 0.8294, 0.9169], ["O", 0.3031, 0.6155, 0.874], ["Ba", 0.4061, 0.29, 0.9279], ["Sc", 0.6661, 0.987, 0.9417], ["O", 0.2678, 0.0864, 0.9639], ["O", 0.5385, 0.4281, 0.8829], ["O", 0.9962, 0.492, 0.5936], ["O", 0.6784, 0.5022, 0.8153], ["Sc", 0.2717, 0.5932, 0.8326], ["O", 0.6724, 0.3492, 0.5932], ["O", 0.9556, 0.235, 0.7513], ["O", 0.0291, 0.5011, 0.9638], ["O", 0.3705, 0.6486, 0.5921], ["Sc", 0.7445, 0.5489, 0.8854], ["Sc", 0.657, 0.765, 0.6727], ["Sc", 0.9326, 0.3373, 0.6689], ["O", 0.7615, 0.3979, 0.6442], ["O", 0.1902, 0.1407, 0.9014], ["O", 0.6851, 0.846, 0.5896], ["Sc", 0.8894, 0.53, 0.8242], ["Ba", 0.2622, 0.1061, 0.6781], ["O", 0.481, 0.9929, 0.5934], ["Sc", 0.4481, 0.5586, 0.8793], ["O", 0.3824, 0.4726, 0.8436]]}, "structure_after_r2scan": {"lattice_angstrom": [[9.567, 5.524, 0.0], [-9.567, 5.524, 0.0], [0.0, 0.0, 50.555]], "sites_fractional": [["Ga", 0.9981, 0.5007, 0.5582], ["Ga", 0.1626, 0.8312, 0.5564], ["Ga", 0.9946, 0.0018, 0.5553], ["Ga", 0.1647, 0.3345, 0.5462], ["Ga", 0.3384, 0.668, 0.5578], ["Ga", 0.3333, 0.1681, 0.5553], ["Ga", 0.4991, 0.4966, 0.5577], ["Ga", 0.668, 0.8363, 0.5551], ["Ga", 0.4971, 0.9984, 0.5583], ["Ga", 0.66, 0.3301, 0.5567], ["Ga", 0.8299, 0.6651, 0.548], ["Ga", 0.8283, 0.1656, 0.5544], ["N", 0.1669, 0.6647, 0.5442], ["N", 0.3299, 0.9983, 0.543], ["N", 0.1647, 0.166, 0.5416], ["N", 0.3356, 0.5006, 0.5424], ["N", 0.4998, 0.8346, 0.5431], ["N", 0.4986, 0.3345, 0.5423], ["N", 0.6619, 0.6644, 0.5422], ["N", 0.8311, 0.0018, 0.5411], ["N", 0.6608, 0.1653, 0.5427], ["N", 0.8316, 0.4977, 0.5427], ["N", 0.9975, 0.8346, 0.5423], ["N", 0.9971, 0.3357, 0.5421], ["Ga", 0.1672, 0.6664, 0.5052], ["Ga", 0.334, 0.9996, 0.5047], ["Ga", 0.167, 0.1644, 0.5029], ["Ga", 0.3368, 0.5033, 0.5034], ["Ga", 0.4998, 0.8347, 0.5047], ["Ga", 0.5002, 0.3338, 0.5043], ["Ga", 0.6641, 0.6666, 0.5033], ["Ga", 0.8327, 0.0002, 0.5035], ["Ga", 0.6641, 0.1654, 0.5045], ["Ga", 0.8329, 0.4972, 0.5037], ["Ga", 0.002, 0.8352, 0.5033], ["Ga", 0.9969, 0.3337, 0.5031], ["N", 0.0, 0.5, 0.491], ["N", 0.1667, 0.8333, 0.491], ["N", 0.0, 0.0, 0.491], ["N", 0.1667, 0.3333, 0.491], ["N", 0.3333, 0.6667, 0.491], ["N", 0.3333, 0.1667, 0.491], ["N", 0.5, 0.5, 0.491], ["N", 0.6667, 0.8333, 0.491], ["N", 0.5, 0.0, 0.491], ["N", 0.6667, 0.3333, 0.491], ["N", 0.8333, 0.6667, 0.491], ["N", 0.8333, 0.1667, 0.491], ["Ga", 0.0, 0.5, 0.4522], ["Ga", 0.1667, 0.8333, 0.4522], ["Ga", 0.0, 0.0, 0.4522], ["Ga", 0.1667, 0.3333, 0.4522], ["Ga", 0.3333, 0.6667, 0.4522], ["Ga", 0.3333, 0.1667, 0.4522], ["Ga", 0.5, 0.5, 0.4522], ["Ga", 0.6667, 0.8333, 0.4522], ["Ga", 0.5, 0.0, 0.4522], ["Ga", 0.6667, 0.3333, 0.4522], ["Ga", 0.8333, 0.6667, 0.4522], ["Ga", 0.8333, 0.1667, 0.4522], ["N", 0.1667, 0.6667, 0.4396], ["N", 0.3333, 1.0, 0.4396], ["N", 0.1667, 0.1667, 0.4396], ["N", 0.3333, 0.5, 0.4396], ["N", 0.5, 0.8333, 0.4396], ["N", 0.5, 0.3333, 0.4396], ["N", 0.6667, 0.6667, 0.4396], ["N", 0.8333, 1.0, 0.4396], ["N", 0.6667, 0.1667, 0.4396], ["N", 0.8333, 0.5, 0.4396], ["N", 0.0, 0.8333, 0.4396], ["N", 1.0, 0.3333, 0.4396], ["Ga", 0.1667, 0.6667, 0.4009], ["Ga", 0.3333, 1.0, 0.4009], ["Ga", 0.1667, 0.1667, 0.4009], ["Ga", 0.3333, 0.5, 0.4009], ["Ga", 0.5, 0.8333, 0.4009], ["Ga", 0.5, 0.3333, 0.4009], ["Ga", 0.6667, 0.6667, 0.4009], ["Ga", 0.8333, 1.0, 0.4009], ["Ga", 0.6667, 0.1667, 0.4009], ["Ga", 0.8333, 0.5, 0.4009], ["Ga", 0.0, 0.8333, 0.4009], ["Ga", 1.0, 0.3333, 0.4009], ["N", 0.0, 0.5, 0.3882], ["N", 0.1667, 0.8333, 0.3882], ["N", 0.0, 0.0, 0.3882], ["N", 0.1667, 0.3333, 0.3882], ["N", 0.3333, 0.6667, 0.3882], ["N", 0.3333, 0.1667, 0.3882], ["N", 0.5, 0.5, 0.3882], ["N", 0.6667, 0.8333, 0.3882], ["N", 0.5, 0.0, 0.3882], ["N", 0.6667, 0.3333, 0.3882], ["N", 0.8333, 0.6667, 0.3882], ["N", 0.8333, 0.1667, 0.3882], ["Ga", 0.0, 0.5, 0.3495], ["Ga", 0.1667, 0.8333, 0.3495], ["Ga", 0.0, 0.0, 0.3495], ["Ga", 0.1667, 0.3333, 0.3495], ["Ga", 0.3333, 0.6667, 0.3495], ["Ga", 0.3333, 0.1667, 0.3495], ["Ga", 0.5, 0.5, 0.3495], ["Ga", 0.6667, 0.8333, 0.3495], ["Ga", 0.5, 0.0, 0.3495], ["Ga", 0.6667, 0.3333, 0.3495], ["Ga", 0.8333, 0.6667, 0.3495], ["Ga", 0.8333, 0.1667, 0.3495], ["N", 0.1667, 0.6667, 0.3368], ["N", 0.3333, 1.0, 0.3368], ["N", 0.1667, 0.1667, 0.3368], ["N", 0.3333, 0.5, 0.3368], ["N", 0.5, 0.8333, 0.3368], ["N", 0.5, 0.3333, 0.3368], ["N", 0.6667, 0.6667, 0.3368], ["N", 0.8333, 1.0, 0.3368], ["N", 0.6667, 0.1667, 0.3368], ["N", 0.8333, 0.5, 0.3368], ["N", 0.0, 0.8333, 0.3368], ["N", 1.0, 0.3333, 0.3368], ["H", 0.3333, 1.0, 0.3167], ["H", 0.1667, 0.1667, 0.3167], ["H", 0.3333, 0.5, 0.3167], ["H", 0.5, 0.8333, 0.3167], ["H", 0.6667, 0.6667, 0.3167], ["H", 0.6667, 0.1667, 0.3167], ["H", 0.8333, 0.5, 0.3167], ["H", 0.0, 0.8333, 0.3167], ["H", 1.0, 0.3333, 0.3167], ["Ga", 0.0026, 0.5007, 0.9994], ["Ga", 0.172, 0.8387, 0.0064], ["Ga", 0.0034, 0.0027, 0.0071], ["Ga", 0.1692, 0.332, 0.9995], ["Ga", 0.3366, 0.6652, 0.9984], ["Ga", 0.3245, 0.1528, 0.9972], ["Ga", 0.5034, 0.4991, 0.9992], ["Ga", 0.6666, 0.8296, 0.9992], ["Ga", 0.5073, 0.0021, 0.9978], ["Ga", 0.6685, 0.3357, 0.9986], ["Ga", 0.84, 0.6713, 0.0005], ["Ga", 0.8341, 0.1712, 0.9972], ["N", 0.17, 0.6687, 0.0121], ["N", 0.3418, 0.0003, 0.0134], ["N", 0.1701, 0.168, 0.0137], ["N", 0.3359, 0.4996, 0.0123], ["N", 0.5012, 0.8325, 0.0121], ["N", 0.4947, 0.3256, 0.0108], ["N", 0.6707, 0.6673, 0.0131], ["N", 0.8339, 0.0018, 0.0116], ["N", 0.6697, 0.1695, 0.012], ["N", 0.8376, 0.5026, 0.0128], ["N", 0.0048, 0.8369, 0.0146], ["N", 0.0018, 0.3325, 0.0122], ["Ga", 0.1673, 0.6648, 0.0515], ["Ga", 0.3372, 0.0026, 0.0518], ["Ga", 0.1697, 0.1695, 0.0521], ["Ga", 0.3342, 0.5002, 0.0507], ["Ga", 0.4995, 0.8334, 0.0505], ["Ga", 0.4995, 0.3322, 0.05], ["Ga", 0.6664, 0.6666, 0.0511], ["Ga", 0.8307, 0.0006, 0.0513], ["Ga", 0.667, 0.1674, 0.0504], ["Ga", 0.8335, 0.4994, 0.051], ["Ga", 0.9991, 0.832, 0.0533], ["Ga", 0.9997, 0.3324, 0.0506], ["N", 0.0, 0.5, 0.064], ["N", 0.1667, 0.8333, 0.064], ["N", 0.0, 0.0, 0.064], ["N", 0.1667, 0.3333, 0.064], ["N", 0.3333, 0.6667, 0.064], ["N", 0.3333, 0.1667, 0.064], ["N", 0.5, 0.5, 0.064], ["N", 0.6667, 0.8333, 0.064], ["N", 0.5, 0.0, 0.064], ["N", 0.6667, 0.3333, 0.064], ["N", 0.8333, 0.6667, 0.064], ["N", 0.8333, 0.1667, 0.064], ["Ga", 0.0, 0.5, 0.1027], ["Ga", 0.1667, 0.8333, 0.1027], ["Ga", 0.0, 0.0, 0.1027], ["Ga", 0.1667, 0.3333, 0.1027], ["Ga", 0.3333, 0.6667, 0.1027], ["Ga", 0.3333, 0.1667, 0.1027], ["Ga", 0.5, 0.5, 0.1027], ["Ga", 0.6667, 0.8333, 0.1027], ["Ga", 0.5, 0.0, 0.1027], ["Ga", 0.6667, 0.3333, 0.1027], ["Ga", 0.8333, 0.6667, 0.1027], ["Ga", 0.8333, 0.1667, 0.1027], ["N", 0.1667, 0.6667, 0.1154], ["N", 0.3333, 1.0, 0.1154], ["N", 0.1667, 0.1667, 0.1154], ["N", 0.3333, 0.5, 0.1154], ["N", 0.5, 0.8333, 0.1154], ["N", 0.5, 0.3333, 0.1154], ["N", 0.6667, 0.6667, 0.1154], ["N", 0.8333, 1.0, 0.1154], ["N", 0.6667, 0.1667, 0.1154], ["N", 0.8333, 0.5, 0.1154], ["N", 0.0, 0.8333, 0.1154], ["N", 1.0, 0.3333, 0.1154], ["Ga", 0.1667, 0.6667, 0.1541], ["Ga", 0.3333, 1.0, 0.1541], ["Ga", 0.1667, 0.1667, 0.1541], ["Ga", 0.3333, 0.5, 0.1541], ["Ga", 0.5, 0.8333, 0.1541], ["Ga", 0.5, 0.3333, 0.1541], ["Ga", 0.6667, 0.6667, 0.1541], ["Ga", 0.8333, 1.0, 0.1541], ["Ga", 0.6667, 0.1667, 0.1541], ["Ga", 0.8333, 0.5, 0.1541], ["Ga", 0.0, 0.8333, 0.1541], ["Ga", 1.0, 0.3333, 0.1541], ["N", 0.0, 0.5, 0.1668], ["N", 0.1667, 0.8333, 0.1668], ["N", 0.0, 0.0, 0.1668], ["N", 0.1667, 0.3333, 0.1668], ["N", 0.3333, 0.6667, 0.1668], ["N", 0.3333, 0.1667, 0.1668], ["N", 0.5, 0.5, 0.1668], ["N", 0.6667, 0.8333, 0.1668], ["N", 0.5, 0.0, 0.1668], ["N", 0.6667, 0.3333, 0.1668], ["N", 0.8333, 0.6667, 0.1668], ["N", 0.8333, 0.1667, 0.1668], ["Ga", 0.0, 0.5, 0.2055], ["Ga", 0.1667, 0.8333, 0.2055], ["Ga", 0.0, 0.0, 0.2055], ["Ga", 0.1667, 0.3333, 0.2055], ["Ga", 0.3333, 0.6667, 0.2055], ["Ga", 0.3333, 0.1667, 0.2055], ["Ga", 0.5, 0.5, 0.2055], ["Ga", 0.6667, 0.8333, 0.2055], ["Ga", 0.5, 0.0, 0.2055], ["Ga", 0.6667, 0.3333, 0.2055], ["Ga", 0.8333, 0.6667, 0.2055], ["Ga", 0.8333, 0.1667, 0.2055], ["N", 0.1667, 0.6667, 0.2182], ["N", 0.3333, 1.0, 0.2182], ["N", 0.1667, 0.1667, 0.2182], ["N", 0.3333, 0.5, 0.2182], ["N", 0.5, 0.8333, 0.2182], ["N", 0.5, 0.3333, 0.2182], ["N", 0.6667, 0.6667, 0.2182], ["N", 0.8333, 1.0, 0.2182], ["N", 0.6667, 0.1667, 0.2182], ["N", 0.8333, 0.5, 0.2182], ["N", 0.0, 0.8333, 0.2182], ["N", 1.0, 0.3333, 0.2182], ["H", 0.3333, 1.0, 0.2383], ["H", 0.1667, 0.1667, 0.2383], ["H", 0.3333, 0.5, 0.2383], ["H", 0.5, 0.8333, 0.2383], ["H", 0.6667, 0.6667, 0.2383], ["H", 0.6667, 0.1667, 0.2383], ["H", 0.8333, 0.5, 0.2383], ["H", 0.0, 0.8333, 0.2383], ["H", 1.0, 0.3333, 0.2383], ["Sc", 0.0866, 0.2376, 0.7253], ["Sc", 0.4981, 0.6602, 0.94], ["O", 0.8394, 0.7411, 0.8754], ["Sc", 0.8112, 0.3278, 0.6133], ["O", 0.0514, 0.4652, 0.8353], ["O", 0.8523, 0.8136, 0.677], ["O", 0.4473, 0.6993, 0.6495], ["O", 0.3473, 0.4969, 0.919], ["O", 0.3865, 0.2985, 0.6459], ["O", 0.7993, 0.0054, 0.91], ["Sc", 0.7269, 0.8132, 0.8934], ["Ba", 0.7232, 0.4919, 0.6906], ["O", 0.8495, 0.3932, 0.7893], ["O", 0.7195, 0.8821, 0.6391], ["Sc", 0.6496, 0.3507, 0.7763], ["O", 0.3453, 0.7735, 0.8322], ["Ba", 0.3161, 0.4586, 0.676], ["Ba", 0.547, 0.98, 0.6502], ["O", 0.3248, 0.1735, 0.591], ["O", 0.1082, 0.4308, 0.6478], ["O", 0.1453, 0.8329, 0.5923], ["O", 0.5101, 0.5037, 0.5936], ["Ba", 0.7954, 0.7858, 0.8248], ["O", 0.2034, 0.1497, 0.7266], ["Sc", 0.8393, 0.0288, 0.6124], ["Sc", 0.5665, 0.4053, 0.6242], ["O", 0.7173, 0.3939, 0.7395], ["O", 0.5532, 0.0215, 0.8587], ["O", 0.5758, 0.7404, 0.8673], ["Ba", 0.4397, 0.5578, 0.7468], ["O", 0.2848, 0.9425, 0.6447], ["O", 0.6969, 0.3722, 0.9632], ["Ba", 0.7044, 0.1439, 0.7284], ["O", 0.8736, 0.3685, 0.6982], ["O", 0.0054, 0.0538, 0.6406], ["Sc", 0.3101, 0.0027, 0.6076], ["O", 0.8149, 0.1718, 0.6418], ["O", 0.8178, 0.4954, 0.9183], ["Ba", 0.3, 0.1222, 0.7721], ["O", 0.2587, 0.109, 0.8249], ["Ba", 0.8043, 0.1736, 0.8704], ["O", 0.871, 0.0694, 0.8333], ["Sc", 0.4734, 0.4893, 0.8061], ["O", 0.512, 0.0022, 0.9618], ["Sc", 0.4274, 0.8188, 0.8729], ["Sc", 0.7271, 0.562, 0.9461], ["Ba", 0.0572, 0.5622, 0.8829], ["O", 0.006, 0.1842, 0.6887], ["O", 0.5452, 0.1384, 0.7772], ["Sc", 0.8626, 0.3658, 0.9422], ["O", 0.5341, 0.5198, 0.9636], ["O", 0.5483, 0.5894, 0.7001], ["Ba", 0.1983, 0.662, 0.6252], ["O", 0.2732, 0.471, 0.7965], ["O", 0.3258, 0.6451, 0.9621], ["Ba", 0.1778, 0.8705, 0.8432], ["O", 0.6344, 0.6003, 0.6402], ["O", 0.7928, 0.4256, 0.8612], ["O", 0.8288, 0.1766, 0.59], ["O", 0.2006, 0.4428, 0.7239], ["Ba", 0.5713, 0.9404, 0.8101], ["Ba", 0.0215, 0.0661, 0.9373], ["Ba", 0.9966, 0.2729, 0.7979], ["O", 0.6722, 0.9341, 0.6895], ["Sc", 0.8617, 0.998, 0.671], ["O", 0.0077, 0.3697, 0.9174], ["O", 0.9666, 0.6992, 0.8194], ["O", 0.2649, 0.8252, 0.8894], ["Sc", 0.5437, 0.687, 0.6151], ["O", 0.6608, 0.8342, 0.9631], ["Ba", 0.1851, 0.2728, 0.6133], ["O", 0.8202, 0.1706, 0.9606], ["Ba", 0.2843, 0.8558, 0.9374], ["O", 0.5727, 0.6896, 0.7971], ["Ba", 0.9082, 0.7866, 0.6269], ["O", 0.6564, 0.6484, 0.9178], ["O", 0.991, 0.0221, 0.5903], ["Ba", 0.5089, 0.2468, 0.8461], ["O", 0.4695, 0.3752, 0.7741], ["Sc", 0.1769, 0.4569, 0.9415], ["O", 0.1702, 0.3091, 0.9637], ["O", 0.878, 0.7104, 0.9657], ["Ba", 0.1451, 0.1983, 0.8555], ["Ba", 0.9858, 0.4805, 0.7424], ["O", 0.5136, 0.8248, 0.9172], ["O", 0.2921, 0.5929, 0.8719], ["Ba", 0.394, 0.2855, 0.929], ["Sc", 0.6603, 0.9808, 0.9408], ["O", 0.2529, 0.0709, 0.9652], ["O", 0.5315, 0.4122, 0.8849], ["O", 0.9784, 0.4859, 0.5939], ["O", 0.6578, 0.4596, 0.8144], ["Sc", 0.262, 0.5625, 0.8307], ["O", 0.6593, 0.3366, 0.5924], ["O", 0.9321, 0.213, 0.7492], ["O", 0.0256, 0.4966, 0.9636], ["O", 0.3636, 0.6519, 0.5927], ["Sc", 0.7378, 0.5339, 0.8852], ["Sc", 0.631, 0.737, 0.6731], ["Sc", 0.9456, 0.3083, 0.669], ["O", 0.7315, 0.3955, 0.6422], ["O", 0.1822, 0.1457, 0.9015], ["O", 0.6926, 0.838, 0.5905], ["Sc", 0.8678, 0.4986, 0.8226], ["Ba", 0.2051, 0.077, 0.6756], ["O", 0.4711, 0.9884, 0.5942], ["Sc", 0.4359, 0.5381, 0.8786], ["O", 0.3766, 0.4457, 0.8431]]}, "definitions": "The barrier for holes is the channel's valence edge less the insulator's, and that for electrons is the insulator's conduction edge less the channel's. By our own rule, the glass's valence edge passes over one filled level for every 20 anions, which in oxides usually puts it 0.2 to 0.7 eV under the highest, and with nitrogen can put it further. Its conduction edge passes over up to as many empty levels that are spread over fewer than ten atoms.", "run_times": ["r²SCAN and HSE06 on the channel's crystal (4 atoms): 11 s on 16 vCPUs (Intel Xeon).", "melt, quench and vibrations of the glass with PET-MAD, 6 runs (99 atoms): 822 to 1,920 s each on 4 vCPUs (AMD EPYC, Intel Xeon).", "r²SCAN relaxation of the glass in the DFT code, 6 runs (99 atoms): 348 to 1,163 s each on 16 vCPUs (Intel Xeon).", "levels of the glass in the DFT code, once with HSE06 and twice with dielectric-dependent PBE0, 6 runs (99 atoms): 363 to 711 s each on 16 vCPUs (AMD EPYC, Intel Xeon).", "melt and quench of the insulator on the channel with PET-MAD, 10 runs (276 atoms): 1,016 to 2,863 s each on 16 vCPUs (AMD EPYC, Intel Xeon).", "r²SCAN relaxation of the stack in the DFT code, 10 runs (366 atoms): 542 to 1,693 s each on 16 vCPUs (Intel Xeon)."]}